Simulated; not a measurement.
{"formula": "BaAgTeF", "space_group": "P4/nmm", "property": "orbital make-up of the electronic states", "method": {"name": "r²SCAN+rVV10, with Löwdin's projections of the states", "program": "our DFT code", "known_error": "In our tests on 61 crystals, our DFT code and VASP agreed within 0.05 eV on a centre and 1 point on a share nine times in ten, but another choice of orbitals often changes a share by 10 to 60% of itself, and typically moves a centre by 0.1 eV, or by 0.3 for an early metal's d and 0.7 for a metal's p."}, "notes": ["Our DFT code projects the states on free atoms' orbitals, made orthogonal by Löwdin's method, and our own script averages over energy, so counts and shares are approximate.", "A shell's centre is the mean energy of the middle 80% of its filled states, over all its element's atoms, and its marks are the means around their 10% and 90% points. Its count includes its share of the bonds, so a formally empty shell has one too.", "What a shell has below the lowest energy that is counted, as in the 2s bands of N, O and F, is left out, so its count can be short.", "Energies are from the valence-band top, and states are counted down to −12 eV, or −17 for Ba 5p and Te 5s. A shell may have gaps between its marks, so its centre is a mean and needn't be a level. Weight in a distant band can pull a mark far out, and the centre too.", "The shares of the highest filled and the lowest empty state are means over any states that are degenerate with them. Those within 0.3 eV can differ, since a flatter band nearby can outweigh that state.", "The empty d shell of Ba is projected on for the shares, and not for the counts.", "The d shell of Ba is wide enough to take in part of the neighbours' states, so its weight in the filled states can be too high.", "These states are calculated without spin–orbit coupling, which would split Ba 5p and Te 5p.", "The remaining notes are on the crystal's structure and ground state.", "r²SCAN+rVV10 puts Cu's and Ag's filled d levels too high, so such a compound's gap is typically 0.6 to 1.1 eV too narrow, and can close.", "With spin–orbit coupling a gap in r²SCAN+rVV10 is usually too narrow, so it needn't be nearer the real one than the gap without."], "caution": "Some of these results are doubtful; see the notes after them.", "values": {"filled_shells": {"Ag 4d": {"electrons_per_atom": 9.9, "centre_eV": -4.01, "lower_mark_eV": -4.7, "upper_mark_eV": -2.5}, "Ba 5p": {"electrons_per_atom": 6.0, "centre_eV": -12.97, "lower_mark_eV": -13.2, "upper_mark_eV": -12.0}, "Te 5s": {"electrons_per_atom": 1.8, "centre_eV": -10.85, "lower_mark_eV": -11.6, "upper_mark_eV": -8.7}, "Te 5p": {"electrons_per_atom": 5.1, "centre_eV": -2.24, "lower_mark_eV": -4.6, "upper_mark_eV": -0.7}, "F 2p": {"electrons_per_atom": 5.7, "centre_eV": -5.38, "lower_mark_eV": -5.6, "upper_mark_eV": -5.0}}, "shares_within_0.3_eV_of_the_valence_band_top_percent": {"Te 5p": 73, "Ag 4d": 17, "Ba 5d": 6, "F 2p": 1, "the rest": 3}, "shares_within_0.3_eV_of_the_conduction_band_bottom_percent": {"Te 5s": 20, "Te 5p": 15, "Ba 5d": 9, "F 2p": 1, "the rest": 54}, "shares_of_the_highest_filled_state_percent": {"Te 5p": 75, "Ag 4d": 17, "Ba 5d": 5, "F 2p": 1, "the rest": 2}, "shares_of_the_lowest_empty_state_percent": {"Te 5s": 24, "Te 5p": 14, "Ba 5d": 3, "the rest": 59}}, "structure": {"origin_choice": 2, "cell": {"a": 4.529, "c": 9.545}, "sites": [["Ag", "2a", 0.75, 0.25, 0], ["Ba", "2c", 0.25, 0.25, 0.3538], ["Te", "2c", 0.25, 0.25, 0.8129], ["F", "2b", 0.75, 0.25, 0.5]], "relaxed_in": "r²SCAN+rVV10", "starting_structure": "a calculated one from the Materials Project"}, "ground_state": {"method": "r²SCAN+rVV10", "program": "our DFT code", "energy_above_hull_meV_per_atom": 0, "magnetic_order": "none"}, "notes_on_the_results": {"notes": ["The highest energy at which Ba 5p holds most of the states is −12.73 eV, and the next band begins 1.50 eV above that.", "The rest of the states lies in shells that aren't named, such as most elements' outer s, or in no orbital, as between the atoms. At the conduction-band bottom it is so large that the named shells are a poor description. Most metals' empty p shells aren't projected on, so their neighbours' counts and shares take in part of that weight."]}, "run_times": {"this_property": ["Our DFT code, r²SCAN+rVV10 single point with density of states, 2 runs (8 atoms, 108 k-points, 864-point k-mesh for the density of states): 8 to 18 s each on 16 vCPUs (AMD EPYC).", "Of these, the runs added for the analysis of the shells used 2.1 vCPU-minutes.", "Of these, the runs added for the analysis of the band edges used 4.8 vCPU-minutes."]}}